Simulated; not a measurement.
{"material": "amorphous SiO₂/largely crystalline HfO₂ with an oxide layer of 75% Ho and 25% Nb", "family": "dipole layers between amorphous silica and largely crystalline hafnia", "design": {"dopant": "Nb", "codopant": "Ho", "share": 75}, "added_cations_1e14_per_cm2": {"Ho": 5.44, "Nb": 1.81}, "method": "Learned potentials made this structure. NEP89 quenched the two films, and PET-MAD relaxed them, and then, with every mass set to 25 u, melted the middle of the stack at 5000 K, held it at 3200 K for 4.5 ps, cooled it to 1400 K in 9 ps and then to 100 K, and relaxed it. r²SCAN in our DFT code at 500 eV (PAW, Γ point, dipole correction) then relaxed it for up to 12 steps, towards 0.12 eV/Å. Atoms tagged 0 stayed where the potentials put them, and those tagged 2 moved as one body. The undoped stacks' and crystalline oxides' values were calculated beforehand in our DFT code, with the same PAW files. A threshold shift is the vacuum step of a blank, which is the same stack with a layer of HfO₂, less this stack's. The learned potential is poor for open 4f shells, so it melted Y in place of Ho, and only the DFT relaxation tells the two apart. There Ho is trivalent, with its 4f electrons held in the core, so their levels are left out of the gap.", "check_against_measurements": "This method missed its check: for six elements, differences between mean shifts were 0.32 V off, where 0.25 was allowed and predicting no change gives 0.44. That supports a large change's direction, and not its size. The other quantities are unchecked. No measured shift was compared for Ho. No measured shift was compared for Nb.", "limits": "There is no silicon channel, gate metal or fixed charge, and the layer was put at the interface by hand. The potentials have no explicit long-range electrostatics. PET-MAD's energies favour large dipoles more than r²SCAN's do, so it probably exaggerates differences between layers. The slab's free faces can set its gap. The melt's height is fixed by an assumed volume for each oxide, which the added thickness mostly repeats.", "note": "This is one small glass. Its step scatters from glass to glass by 0.6 to 1.2 V, depending on the layer, so only the mean of many is a prediction. A state's shares are as our DFT code divides it among the atoms, and another division would give other shares.", "caution": "Some of these results are doubtful; see the notes after them.", "zero_of_the_shifts": "The blank only adds HfO₂ to HfO₂, which should shift nothing, yet its vacuum step lies 0.26 ± 0.05 V from that of the stack with no layer, for an unknown cause. So the zero of these shifts is unsure by about that much, and those from the blank were mostly more negative than the measured ones.", "threshold_shift_of_all_cells_V": {"mean": -0.393, "standard_error": 0.077, "cells": 127, "mean_from_the_stack_with_no_layer": -0.137}, "r2SCAN": {"vacuum_step_hafnia_less_silica_eV": -1.705, "slab_gap_eV": 3.303, "highest_filled_state_shares": {"O": 0.95, "Si": 0.03, "Hf": 0.0, "Ho": 0.02, "Nb": 0.0}, "lowest_empty_state_shares": {"O": 0.33, "Si": 0.0, "Hf": 0.17, "Ho": 0.03, "Nb": 0.47}, "threshold_shift_V": 0.931, "largest_force_left_eV_per_angstrom": 0.11, "dopants": {"Ho": {"effective_coordination_number": 5.35, "oxygen_bond_angstrom": 2.254, "share_of_its_oxygens_on_Si": 0.48, "share_of_its_oxygens_on_Hf": 0.41}, "Nb": {"effective_coordination_number": 4.51, "oxygen_bond_angstrom": 1.914, "share_of_its_oxygens_on_Si": 0.2, "share_of_its_oxygens_on_Hf": 0.4}}, "Si_O_Si_bridges": 42, "oxygens_on_one_Si": 12, "O_O_bonds": 0}, "structure_from_the_learned_potentials": {"cell_angstrom": [10.5, 10.5, 29.0], "elements": "O O O O O O Si O O O O Si O Si O O O O O O Si Si O O O Si O O Si Si O O Si O O O Si Si O O O Si O Si O Si O O O O O Si Si Si O O Si Si O Si O Si O Si O O O Si O O O Si O O O Hf O O O Hf Hf Hf O O O Hf Hf O O O O O O O O O O O Hf O O Hf O Hf O Hf O O Hf Hf O O Hf O O Hf Hf Hf O O O O O Hf Hf Hf O O O O O O Hf O O O Hf Hf O O Hf Hf O O O Ho O O O O Nb O Ho Ho O Ho Nb O Ho O O O Ho O O O", "tags": "1000110101101101010001000110101111010011010010111001100011011011001000101211222212112122121222211111122121122121211221122221211112122112111222121111111111111111111111", "positions_angstrom": [[0.658, 0.106, 15.975], [0.661, 9.747, 8.027], [6.392, 0.08, 5.762], [7.056, 6.276, 7.652], [8.744, 1.005, 11.819], [6.891, 4.881, 9.957], [3.548, 4.322, 8.274], [4.802, 1.869, 14.624], [1.014, 5.761, 5.404], [2.229, 8.953, 10.262], [2.918, 8.094, 14.013], [2.032, 4.522, 5.703], [3.46, 6.296, 11.975], [6.348, 8.999, 9.705], [0.21, 8.219, 5.909], [8.566, 1.82, 9.243], [8.786, 9.761, 6.752], [3.81, 5.166, 9.652], [6.623, 9.384, 8.176], [3.448, 2.837, 8.921], [7.683, 5.137, 8.583], [3.424, 6.658, 13.56], [4.848, 4.446, 7.305], [6.923, 8.059, 5.827], [3.56, 4.6, 5.051], [10.286, 6.505, 9.404], [4.559, 3.876, 12.267], [0.083, 6.417, 7.816], [0.79, 9.403, 9.648], [8.781, 2.547, 7.776], [6.465, 7.466, 10.094], [2.3, 3.925, 11.35], [3.418, 10.061, 10.294], [3.371, 0.604, 11.49], [0.452, 0.403, 5.649], [0.461, 5.11, 12.832], [10.4, 6.648, 6.205], [6.131, 1.59, 6.33], [0.455, 5.292, 10.219], [8.456, 7.308, 11.687], [1.228, 3.154, 5.254], [0.757, 4.29, 11.493], [7.602, 1.926, 6.889], [0.953, 1.858, 6.215], [10.449, 8.033, 9.878], [5.069, 4.354, 5.698], [8.705, 6.146, 9.478], [4.898, 9.434, 10.216], [6.392, 1.783, 10.791], [2.431, 1.623, 6.825], [10.278, 2.245, 7.269], [10.38, 1.218, 11.782], [7.766, 1.093, 10.489], [3.51, 1.493, 8.017], [5.62, 2.829, 5.378], [5.017, 1.381, 7.483], [7.384, 6.351, 10.893], [6.518, 5.994, 13.806], [8.871, 6.285, 5.719], [3.649, 4.816, 11.278], [0.316, 0.183, 10.566], [7.275, 6.494, 6.06], [6.57, 5.795, 12.214], [10.082, 0.581, 14.748], [2.263, 4.556, 7.315], [8.531, 4.134, 7.644], [7.485, 9.92, 10.483], [10.399, 9.663, 6.582], [6.222, 5.468, 5.305], [3.064, 0.186, 8.826], [9.135, 9.732, 14.537], [7.186, 9.444, 6.641], [9.255, 1.468, 18.168], [4.035, 10.237, 23.936], [3.977, 1.314, 20.255], [9.252, 8.209, 19.742], [9.272, 2.59, 21.935], [7.532, 7.797, 23.891], [7.537, 10.239, 23.939], [5.783, 3.838, 23.519], [5.969, 2.635, 19.697], [7.534, 1.179, 22.414], [0.275, 7.391, 15.395], [7.576, 1.308, 20.211], [4.033, 2.544, 23.886], [0.449, 0.245, 18.285], [4.038, 6.424, 22.413], [9.284, 0.06, 22.125], [9.569, 4.301, 18.773], [4.032, 4.987, 23.944], [0.474, 9.395, 19.906], [2.278, 2.584, 21.934], [0.538, 4.984, 23.949], [9.28, 7.838, 21.933], [5.786, 0.061, 22.122], [7.485, 3.921, 20.336], [7.797, 5.695, 16.757], [6.172, 10.291, 13.629], [2.44, 2.654, 19.861], [7.624, 6.747, 20.292], [6.892, 3.467, 18.025], [5.787, 9.089, 23.511], [5.78, 2.587, 21.931], [3.843, 5.365, 18.514], [7.533, 4.988, 23.948], [9.093, 2.674, 19.851], [7.312, 9.131, 19.418], [0.528, 2.542, 23.889], [9.282, 3.838, 23.523], [5.777, 7.83, 19.86], [5.786, 5.308, 22.129], [4.286, 3.785, 19.702], [7.534, 6.427, 22.419], [4.176, 9.085, 19.5], [6.572, 4.515, 14.53], [2.288, 9.086, 23.512], [0.538, 6.421, 22.416], [7.584, 0.172, 17.956], [2.322, 6.81, 18.132], [2.294, 7.833, 21.927], [7.527, 2.545, 23.892], [4.042, 7.794, 23.884], [9.286, 5.312, 22.137], [2.221, 8.073, 19.744], [4.034, 1.175, 22.411], [0.548, 5.604, 18.277], [0.575, 6.785, 20.204], [9.372, 6.891, 18.259], [0.512, 1.711, 20.165], [0.543, 7.792, 23.883], [4.099, 4.502, 16.853], [2.286, 5.306, 22.126], [9.285, 9.09, 23.517], [2.096, 9.4, 18.01], [7.037, 1.392, 16.176], [0.536, 10.233, 23.942], [7.637, 5.316, 18.662], [3.847, 0.17, 18.316], [3.898, 6.719, 20.316], [2.282, 0.058, 22.123], [0.533, 1.174, 22.416], [2.284, 3.837, 23.519], [5.726, 6.312, 18.554], [5.787, 7.836, 21.927], [9.324, 4.974, 14.804], [4.952, 1.704, 12.316], [5.699, 0.965, 18.378], [1.921, 4.423, 19.151], [2.254, 1.466, 18.23], [0.384, 0.744, 13.259], [0.487, 5.596, 14.753], [7.388, 7.292, 14.284], [8.04, 3.524, 15.896], [4.383, 4.099, 14.818], [0.89, 4.876, 16.474], [7.976, 9.031, 12.81], [5.747, 0.329, 15.358], [6.857, 9.403, 16.554], [8.512, 7.763, 16.143], [9.35, 9.434, 17.908], [4.927, 6.338, 14.174], [9.418, 1.975, 15.12], [2.054, 8.908, 15.773], [4.111, 10.182, 16.32], [0.074, 2.793, 11.428], [2.595, 5.468, 14.362]]}, "structure_after_r2SCAN": {"cell_angstrom": [10.5, 10.5, 29.0], "elements": "O O O O O O Si O O O O Si O Si O O O O O O Si Si O O O Si O O Si Si O O Si O O O Si Si O O O Si O Si O Si O O O O O Si Si Si O O Si Si O Si O Si O Si O O O Si O O O Si O O O Hf O O O Hf Hf Hf O O O Hf Hf O O O O O O O O O O O Hf O O Hf O Hf O Hf O O Hf Hf O O Hf O O Hf Hf Hf O O O O O Hf Hf Hf O O O O O O Hf O O O Hf Hf O O Hf Hf O O O Ho O O O O Nb O Ho Ho O Ho Nb O Ho O O O Ho O O O", "tags": "1000110101101101010001000110101111010011010010111001100011011011001000101211222212112122121222211111122121122121211221122221211112122112111222121111111111111111111111", "positions_angstrom": [[0.527, 0.225, 15.754], [0.661, 9.747, 8.027], [6.392, 0.08, 5.762], [7.056, 6.276, 7.652], [8.714, 1.034, 11.76], [6.882, 4.888, 9.951], [3.548, 4.322, 8.274], [4.643, 1.994, 14.378], [1.014, 5.761, 5.404], [2.216, 8.926, 10.237], [2.75, 8.214, 13.845], [2.032, 4.522, 5.703], [3.331, 6.375, 11.859], [6.307, 9.017, 9.688], [0.21, 8.219, 5.909], [8.569, 1.822, 9.231], [8.786, 9.761, 6.752], [3.795, 5.227, 9.598], [6.623, 9.384, 8.176], [3.448, 2.837, 8.921], [7.683, 5.137, 8.583], [3.264, 6.77, 13.437], [4.848, 4.446, 7.305], [6.923, 8.059, 5.827], [3.56, 4.6, 5.051], [10.278, 6.494, 9.38], [4.537, 3.997, 12.189], [0.083, 6.417, 7.816], [0.777, 9.366, 9.622], [8.781, 2.547, 7.776], [6.451, 7.49, 10.065], [2.315, 3.904, 11.261], [3.38, 10.054, 10.287], [3.276, 0.604, 11.469], [0.452, 0.403, 5.649], [0.42, 5.115, 12.605], [10.4, 6.648, 6.205], [6.131, 1.59, 6.33], [0.497, 5.23, 10.051], [8.432, 7.324, 11.674], [1.228, 3.154, 5.254], [0.763, 4.245, 11.322], [7.602, 1.926, 6.889], [0.953, 1.858, 6.215], [10.436, 8.006, 9.883], [5.069, 4.354, 5.698], [8.7, 6.142, 9.488], [4.871, 9.446, 10.23], [6.341, 1.809, 10.695], [2.431, 1.623, 6.825], [10.278, 2.245, 7.269], [10.352, 1.217, 11.65], [7.724, 1.123, 10.446], [3.51, 1.493, 8.017], [5.62, 2.829, 5.378], [5.017, 1.381, 7.483], [7.359, 6.374, 10.871], [6.365, 6.147, 13.73], [8.871, 6.285, 5.719], [3.601, 4.898, 11.205], [0.268, 0.154, 10.486], [7.275, 6.494, 6.06], [6.456, 5.899, 12.153], [9.992, 0.687, 14.518], [2.263, 4.556, 7.315], [8.531, 4.134, 7.644], [7.445, 9.951, 10.455], [10.399, 9.663, 6.582], [6.222, 5.468, 5.305], [3.064, 0.186, 8.826], [9.019, 9.844, 14.334], [7.186, 9.444, 6.641], [9.076, 1.88, 17.709], [3.815, 10.58, 23.472], [3.759, 1.693, 19.806], [9.022, 8.596, 19.348], [9.051, 2.933, 21.471], [7.311, 8.14, 23.427], [7.317, 10.582, 23.475], [5.562, 4.181, 23.055], [5.717, 2.976, 19.267], [7.314, 1.522, 21.95], [0.1, 7.457, 15.274], [7.354, 1.636, 19.733], [3.813, 2.887, 23.422], [0.257, 0.604, 17.913], [3.817, 6.767, 21.949], [9.064, 0.403, 21.661], [9.389, 4.742, 18.515], [3.812, 5.33, 23.48], [0.25, 9.739, 19.542], [2.057, 2.927, 21.469], [0.318, 5.327, 23.484], [9.059, 8.181, 21.469], [5.566, 0.404, 21.657], [7.226, 4.257, 19.937], [7.804, 5.933, 16.387], [6.03, 10.405, 13.367], [2.219, 3.045, 19.391], [7.397, 7.081, 19.852], [6.815, 3.721, 17.636], [5.567, 9.432, 23.047], [5.56, 2.93, 21.466], [3.626, 5.705, 18.082], [7.312, 5.332, 23.484], [8.858, 3.05, 19.397], [7.092, 9.481, 19.054], [0.308, 2.885, 23.425], [9.061, 4.182, 23.059], [5.57, 8.175, 19.398], [5.566, 5.651, 21.665], [4.071, 4.172, 19.329], [7.314, 6.77, 21.954], [3.993, 9.441, 19.116], [6.397, 4.668, 14.452], [2.068, 9.429, 23.047], [0.318, 6.764, 21.952], [7.396, 0.573, 17.606], [2.11, 7.198, 17.563], [2.073, 8.176, 21.462], [7.307, 2.888, 23.427], [3.821, 8.138, 23.42], [9.066, 5.655, 21.672], [2.008, 8.404, 19.327], [3.814, 1.518, 21.947], [0.31, 5.976, 17.785], [0.405, 7.111, 19.748], [9.182, 7.302, 17.874], [0.296, 2.069, 19.719], [0.323, 8.135, 23.419], [3.911, 4.602, 16.591], [2.066, 5.649, 21.662], [9.065, 9.433, 23.052], [1.901, 9.761, 17.739], [6.918, 1.6, 15.795], [0.316, 10.576, 23.478], [7.416, 5.64, 18.248], [3.63, 0.508, 17.915], [3.674, 7.055, 19.849], [2.062, 0.401, 21.658], [0.313, 1.517, 21.952], [2.064, 4.18, 23.055], [5.523, 6.658, 18.064], [5.567, 8.179, 21.462], [9.091, 5.11, 14.317], [4.832, 1.814, 12.142], [5.463, 1.331, 17.923], [1.718, 4.828, 18.69], [2.054, 1.833, 17.787], [0.393, 0.768, 13.11], [0.263, 5.674, 14.463], [7.177, 7.507, 14.14], [7.999, 3.665, 15.604], [4.247, 4.188, 14.58], [0.529, 4.851, 16.139], [7.853, 9.11, 12.641], [5.593, 0.444, 15.081], [6.655, 9.654, 16.285], [8.386, 8.108, 15.876], [9.121, 9.832, 17.568], [4.765, 6.474, 14.061], [9.345, 2.103, 14.802], [1.873, 8.926, 15.627], [3.926, 10.308, 16.008], [0.067, 2.771, 11.248], [2.431, 5.589, 14.223]]}, "notes_on_the_results": {"known_limit": "Where our DFT code holds a lanthanide's 4f shell in the core, it uses pslibrary's PAW files with an added f projector. That projector was set by agreement with VASP, so a repeat in VASP isn't wholly independent. "}, "run_times": ["melt and quench of 2 cells with the learned potential PET-MAD, 64 runs (166 atoms): 2,017 to 4,886 s each on 4 vCPUs (AMD EPYC, Intel Xeon).", "r²SCAN relaxation in our DFT code, 128 runs (166 atoms): 128 to 1,450 s each on 16 vCPUs (AMD EPYC, Intel Xeon).", "HSE06 single point in our DFT code, 4 runs (166 atoms): 413 to 630 s each on 16 vCPUs (AMD EPYC)."]}